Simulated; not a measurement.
{"formula": "KCuTiSe2S", "space_group": "P2_1/m", "property": "band gap", "method": {"name": "HSE06, without phonons or spin–orbit coupling, but for the values that name the coupling", "program": "dft", "known_error": "In our tests on nine compounds of Cu with an early transition metal, HSE06 was usually too wide, by 0.3 eV on average, and in two such oxides of Ag it was within 0.25."}, "notes": ["HSE06's band edges were sought on its k-mesh, at points where the ground state's bands lie at or near their edges, and where its own levels pointed to a narrower gap. So a place that symmetry doesn't fix is usually taken from those bands, and is only rough.", "The change that spin–orbit coupling makes to the gap is from HSE06 made self-consistent with it.", "Coordinates of k are in the reciprocal axes of the conventional cell."], "structure": {"cell": {"a": 8.239, "b": 3.718, "c": 9.433, "beta": 112.86}, "sites": [["K", "2e", 0.2471, 0.25, 0.2358], ["Cu", "2e", 0.4195, 0.25, 0.8976], ["Ti", "2e", 0.8181, 0.25, 0.344], ["Se", "2e", 0.392, 0.25, 0.6373], ["Se", "2e", 0.7455, 0.25, 0.0587], ["S", "2e", 0.9713, 0.25, 0.6301]], "relaxed_in": "r²SCAN", "starting_structure": "a calculated one from the Open Quantum Materials Database"}, "values": {"band_gap_eV": 0.6, "gap_type": "indirect", "valence_top_at": "Γ", "conduction_bottom_at": "zone-boundary point k = (0, 0, 0.5)", "least_direct_gap_eV": 0.7, "least_direct_gap_at": "near k = (0.08, 0, −0.14)", "band_gap_with_spin_orbit_eV": 0.59, "least_direct_gap_with_spin_orbit_eV": 0.69}, "ground_state": {"method": "r²SCAN", "program": "dft", "energy_above_hull_meV_per_atom": 3, "band_gap_eV": 0.08, "magnetic_order": "none"}, "run_times": {"this_property": ["HSE06 single point with band energies, 7 runs (12 atoms): from 14 s (18 k-points, bands at 11 k-points) to 53 s (70 k-points, bands at 13 k-points) on 16 vCPUs, summing to 3.6 min.", "HSE06 single point, 3 runs (12 atoms): from 12 s (18 k-points) to 38 s (70 k-points) on 16 vCPUs (Intel Xeon), summing to 72 s.", "r²SCAN+SOC single point with band energies (12 atoms, 120 k-points, with a search for the band edges over many further k-points): 37 s on 16 vCPUs (Intel Xeon).", "HSE06+SOC single point with band energies, 2 runs (12 atoms, 36 k-points): 3.7 min (bands at 1 k-point) and 5.7 min (bands at 10 k-points) on 32 vCPUs (Intel Xeon).", "Together these used 6.4 vCPU-hours."]}}